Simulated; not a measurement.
{"formula": "GeO2", "space_group": "I4/m", "property": "elastic stiffness", "method": {"name": "r²SCAN, from the stresses under strains of about 1% with the atoms relaxed, at 0 K", "program": "dft", "known_error": "In our tests of r²SCAN on semiconductors and insulators without moments, the bulk modulus was typically 6% from the measured one (167 crystals), and the shear modulus 4%, mostly too high (57)."}, "notes": ["The constants are the independent ones, in Voigt's notation, with x along a and y in the plane of a and b.", "The first three moduli are a polycrystal's, as Hill's means of Reuss's and Voigt's bounds, and they give the sound speeds and the Debye temperature. The hydrostatic bulk modulus is a single crystal's, in the limit of zero pressure. The minimum conductivity is Cahill's estimate of what vibrations alone would carry in the same solid fully disordered, at high temperature, and isn't the crystal's.", "An elastically stable crystal can still have unstable vibrations.", "The remaining notes are on the crystal's structure and ground state.", "The gap in r²SCAN is typically 20 to 30% too narrow, by our tests."], "caution": "Some of these results are doubtful; see the notes after them.", "values": {"bulk_modulus_GPa": 148, "shear_modulus_GPa": 61.6, "young_modulus_GPa": 162, "poisson_ratio": 0.32, "elastically_stable": true, "elastic_constants_GPa": {"C11": 171, "C12": 131, "C13": 91.2, "C33": 427, "C44": 98.9, "C66": 59.5, "C16": -17.7}, "density_g_per_cm3": 5.1, "hydrostatic_bulk_modulus_GPa": 142, "bulk_modulus_bounds_GPa": [142, 155], "shear_modulus_bounds_GPa": [41.5, 81.7], "universal_anisotropy_index": 4.9, "bulk_over_shear_modulus": 2.41, "young_moduli_along_x_y_z_GPa": [52.0, 52.0, 372], "linear_compressibilities_along_x_y_z_per_TPa": [2.99, 2.99, 1.06], "longitudinal_sound_speed_km_per_s": 6.72, "transverse_sound_speed_km_per_s": 3.48, "mean_sound_speed_km_per_s": 3.89, "debye_temperature_K": 515, "minimum_lattice_thermal_conductivity_W_per_m_K": 1.5}, "measured": ["Measured on GeO2 (amorphous): Debye temperature 307 K (from elastic constants, sound velocities).", "Measured on GeO2 (tetragonal, P42/mnm): Debye temperature 870 K.", "Measured on GeO2 (amorphous, vitreous): Poisson's ratio 0.19 (77 K).", "Measured on GeO2 (amorphous, vitreous): Poisson's ratio 0.197 (298 K).", "Measured on GeO2 (amorphous): Poisson's ratio 0.21.", "Measured on GeO2 (amorphous, vitreous): Young's modulus 45 GPa (77 K).", "Measured on GeO2 (amorphous): Young's modulus 43 GPa.", "Measured on GeO2 (amorphous, glass): Young's modulus 43.3 GPa.", "Measured on GeO2 (rutile type, P42/mnm): bulk modulus 250 GPa.", "Measured on GeO2 (argutite, P42/mnm): bulk modulus 258 GPa (isothermal).", "Measured on GeO2 (amorphous): density 3.67 g/cm³.", "Measured on GeO2 (tetragonal, P42/mnm): density 6.239 g/cm³ (298 K).", "Measured on GeO2 (rutile, P42/mnm): longitudinal speed of sound 8.56 km/s (298 K).", "Measured on GeO2 (amorphous): longitudinal speed of sound 3.61 km/s (290 K).", "Measured on GeO2 (tetragonal, P42/mnm): shear modulus 150 GPa.", "Measured on GeO2 (tetragonal, P42/mnm): shear modulus 150 GPa (isotropic average).", "Measured on GeO2 (amorphous, vitreous): shear modulus 18.1 GPa (298 K).", "Measured on GeO2 (rutile, P42/mnm): transverse speed of sound 4.85 km/s (polycrystal).", "Measured on GeO2 (amorphous): transverse speed of sound 2.21 km/s (290 K)."], "structure": {"cell": {"a": 9.753, "c": 2.864}, "sites": [["Ge", "8h", 0.1493, 0.331, 0], ["O", "8h", 0.0422, 0.6617, 0], ["O", "8h", 0.2949, 0.6543, 0]], "relaxed_in": "r²SCAN", "starting_structure": "a calculated one from the Open Quantum Materials Database"}, "ground_state": {"method": "r²SCAN", "program": "dft", "energy_above_hull_meV_per_atom": 67, "magnetic_order": "none"}, "notes_on_the_results": {"notes": ["The crystal is so anisotropic that its polycrystal's shear modulus, and what follows from that, is only a rough guide.", "The remaining notes are on the crystal's structure and ground state.", "The crystal lies 67 meV per atom above another structure of this formula, one from the Materials Project in space group P4_2/mnm."]}, "run_times": {"this_property": ["r²SCAN relaxation in a fixed cell for the elastic constants, 4 runs (12 atoms, 135 k-points, 5 steps): 14 to 21 s each on 16 vCPUs (Intel Xeon), summing to 65 s.", "r²SCAN relaxation in a fixed cell for the elastic constants (12 atoms, 135 k-points, 2 steps): 12 s on 4 vCPUs (Intel Xeon).", "Together these used 18 vCPU-minutes."]}}